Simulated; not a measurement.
{"formula": "C6H14N2O10", "space_group": "P-1", "property": "band gap", "method": {"name": "HSE06, without phonons or spin–orbit coupling, but for the values that name the coupling", "program": "dft", "known_error": "In our tests on crystals of molecules or rare-gas atoms, HSE06's gap was 2 to 4.6 eV narrower than our G₀W₀'s and 3.8 narrower than one measured band gap, though 0.3 above one edge of absorption."}, "notes": ["Coordinates of k are in the reciprocal axes of the conventional cell."], "structure": {"cell": {"a": 4.617, "b": 7.785, "c": 7.937, "alpha": 64.96, "beta": 86, "gamma": 86.76}, "sites": [["C", "2i", 0.0421, 0.3742, 0.1928], ["C", "2i", 0.0394, 0.4164, 0.8627], ["C", "2i", 0.0753, 0.7, 0.9366], ["H", "2i", 0.0661, 0.6321, 0.2281], ["H", "2i", 0.1611, 0.9692, 0.8476], ["H", "2i", 0.2771, 0.3536, 0.2023], ["H", "2i", 0.3118, 0.6862, 0.9335], ["H", "2i", 0.3435, 0.9928, 0.1602], ["H", "2i", 0.3929, 0.2826, 0.8254], ["H", "2i", 0.4842, 0.8761, 0.3457], ["O", "2i", 0.0136, 0.1085, 0.1157], ["O", "2i", 0.0486, 0.279, 0.5131], ["O", "2i", 0.3038, 0.8191, 0.5859], ["O", "2i", 0.3441, 0.3982, 0.8442], ["O", "2i", 0.4795, 0.083, 0.7879], ["N", "2i", 0.0792, 0.7325, 0.6108]], "relaxed_in": "r²SCAN+rVV10", "starting_structure": "a measured one from the Crystallography Open Database"}, "values": {"band_gap_eV": 4.27, "gap_type": "indirect", "valence_top_at": "zone-boundary point k = (0, 0.5, 0)", "conduction_bottom_at": "zone-boundary point k = (0.5, 0, 0)", "least_direct_gap_eV": 4.38, "least_direct_gap_at": "zone-boundary point k = (0.5, 0, 0)", "band_gap_with_spin_orbit_eV": 4.27}, "ground_state": {"method": "r²SCAN+rVV10", "program": "dft", "energy_above_hull_meV_per_atom": 348, "band_gap_eV": 2.88, "magnetic_order": "none"}, "notes_on_the_results": {"notes": ["Spin–orbit coupling doesn't change the gap in r²SCAN on this structure, and so is taken not to change HSE06's.", "The remaining notes are on the crystal's structure and ground state.", "Its volume ends 5% smaller than in the measured structure from which it began. The calculation leaves out thermal and zero-point expansion."]}, "run_times": {"this_property": ["HSE06 single point with band energies (32 atoms, 45 k-points, bands at 7 k-points): 19 s on 16 vCPUs (Intel Xeon).", "r²SCAN single point, 2 runs (32 atoms): 4 s (45 k-points) and 12 s (160 k-points) on 16 vCPUs (Intel Xeon).", "r²SCAN single point with band energies, 3 runs (32 atoms, 45 k-points): from 5 s (bands at 15 k-points) to 12 s (bands at 170 k-points) on 16 vCPUs (Intel Xeon), summing to 24 s.", "r²SCAN+SOC single point with band energies (32 atoms, 45 k-points, with a search for the band edges over many further k-points): 16 s on 16 vCPUs (Intel Xeon).", "Together these used 20 vCPU-minutes.", "Of these, the runs added for a study of the band edges with spin–orbit coupling (methods run: r²SCAN, r²SCAN+SOC) used 15 vCPU-minutes.", "A calculation may also rest on runs that weren't added for it."]}}